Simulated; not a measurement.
{"material": "AlN with In on 16.7% of the cation sites, as a (0001) film at 0% biaxial strain", "series": ["AlN with 8 X on cation sites, in a cell of 48 formula units, as a film at 0% strain: the element X changes", "AlN with n In on cation sites, in a cell of 48 formula units, as a film at 0% strain: the number n changes", "AlN with 8 In on cation sites, in a cell of 48 formula units, as a film: the strain changes"], "method": "Plane-wave PAW DFT in our DFT code, with static nuclei, in a neutral periodic cell of 48 formula units, Al40In8N48. Structures were searched with the learned potential PET-MAD, which also proposed the steps, and relaxed on r²SCAN+rVV10's forces at the k-point (¼, ¼, ¼). Values in r²SCAN, PBEsol and LDA are each relaxed again in that functional, on its own lattice, and HSE06's are single points on the r²SCAN+rVV10 structures. Energies, gaps and charges are taken on four k-points that include Γ, after a search for lower electronic states, which also tries spin in the main method, and in the others if the gap is narrow. A gap is between the last filled and the first empty level there, a defect's included. The smooth cutoff is centred at 570 eV, or 510 eV in HSE06. The film is a bulk cell with no surfaces, whose plane is held at this strain from the same composition's stress-free wurtzite phase (positive is tensile). Its height is free. The cations are in one fixed quasi-random arrangement. Coordinations are Hoppe's effective ones, with their weighted bond lengths. The dopants' and vacancies' sites aren't searched again in the reversed state, so it can differ in energy. Uniform reversal is a climbing elastic band on which the columns of atoms along c are held in step. The atoms are otherwise free. A barrier is its top over the starting state. That top wasn't tested for a second unstable direction, so a lower way may lie beside it. The polarisation is half the charge that a reversal moves along c, by Berry phases. Those phases, and the images' and the reversed state's energies, are at (¼, ¼, ¼). The steepest slope is the field along c at which the band's own path would run downhill throughout. Nothing is relaxed in a field, so it only estimates the intrinsic coercive field. Real films switch by nuclei and moving walls, at lower fields. The free path holds no atoms, and its barrier depends on the cell's size. It was searched with PET-MAD, on which its way between the saddles rests. The other methods have only the saddle that is highest in the main one.", "known_errors": ["The checks against measurements give mean differences, for r²SCAN+rVV10 unless another method is named. Our marks were set beforehand. A value's is in brackets, and changes between compositions or stresses have to be within 50% of their size, with 80% going the right way.", "The polarisation, against the remanent one of AlScN, AlBN, AlYN, AlGdN, GaScN and ZnMgO films: 7% off on 15 values (mark 10%); the changes are 37% off; 6 of 6 go the right way. This met our marks.", "The steepest slope of a uniform reversal's energy against its polarisation, in stress-free cells, against alloy films' coercive fields: 4.0 times as large on 9 values (mark 50%). This missed our marks. In clamped AlScN it's 6 times. Films switch by nuclei and moving walls.", "That slope's relative changes, against those of coercive fields: the changes are 39% off; 12 of 14 go the right way. This met our marks.", "Barriers have no measured values. Other dopants weren't checked, nor the effects of vacancies.", "VASP's r²SCAN+rVV10 differs by 1% on 6 barriers (of 228 meV per formula unit on average).", "In undoped crystals, on 24 barriers (of 409 meV per formula unit on average), the differences from the RPA are 3% for r²SCAN+rVV10, 4% for r²SCAN, 8% for PBEsol, 4% for LDA and 2% for HSE06.", "The free path is searched twice, the second time harder, and the lower sound one is kept. ", "Our DFT code warns that the Berry phases' mesh is coarse, but 2×2×4 k-points changed 7 polarisations by 0.2% at most.", "Another quasi-random arrangement of the dopants changed 12 uniform barriers by 4% on average, and 19 meV per formula unit at most."], "starting_state": {"r²SCAN+rVV10": {"a_A": 3.172, "c_A": 5.101, "c_over_a": 1.608, "mean_u": 0.3806, "least_and_most_buckling_of_a_column_A": [0.4, 0.69], "volume_per_cation_site_A3": 22.22, "by_element": {"Al": {"coordination": 4.0, "bond_A": 1.9, "bader_charge_e": 2.5}, "In": {"coordination": 4.0, "bond_A": 2.115, "bader_charge_e": 1.55}, "N": {"coordination": 3.8, "bond_A": 1.918, "bader_charge_e": -2.34}}, "mean_stress_in_the_plane_GPa": -0.1}, "gap_eV": {"r²SCAN+rVV10": 3.42, "HSE06": 4.2}}, "uniform_reversal": {"by the layered hexagonal structure": {"motion": "Each buckled layer flattens, and buckles the other way.", "barrier_meV_per_formula_unit": {"r²SCAN+rVV10": 508.9, "r²SCAN": 509.8, "PBEsol": 474.0, "LDA": 489.6, "HSE06": 503.7}, "polarisation_uC_per_cm2": {"r²SCAN+rVV10": 130.4, "r²SCAN": 130.1, "PBEsol": 129.9, "LDA": 132.1}, "steepest_slope_as_a_field_there_and_back_MV_per_cm": {"r²SCAN+rVV10": [40.4, 40.2], "r²SCAN": [40.5, 40.3], "PBEsol": [37.5, 37.4], "LDA": [39.1, 39.0]}, "reversed_state's_energy_meV_per_formula_unit": {"r²SCAN+rVV10": 0.3, "r²SCAN": 0.3, "PBEsol": 0.2, "LDA": 0.2}, "r²SCAN+rVV10": {"anions'_mean_travel_against_the_cations_A": 1.218, "effective_charge_of_an_anion_over_that_travel_e": -2.97, "images": {"charge_switched_uC_per_cm2": [0.0, 7.2, 19.7, 39.7, 66.4, 97.1, 130.2, 162.7, 193.5, 220.9, 241.2, 253.7, 260.9], "energy_meV_per_formula_unit": [0.0, 22.2, 84.9, 192.8, 335.6, 459.9, 509.2, 461.8, 338.9, 193.1, 84.5, 21.7, 0.3], "largest_force_left_eV_per_A": 0.07}}, "top": {"r²SCAN+rVV10": {"a_A": 3.172, "c_A": 4.657, "c_over_a": 1.468, "mean_u": 0.4998, "least_and_most_buckling_of_a_column_A": [0.0, 0.0], "volume_per_cation_site_A3": 20.29, "by_element": {"Al": {"coordination": 3.3, "bond_A": 1.816, "bader_charge_e": 2.52}, "In": {"coordination": 3.8, "bond_A": 2.048, "bader_charge_e": 1.64}, "N": {"coordination": 3.1, "bond_A": 1.834, "bader_charge_e": -2.37}}, "mean_stress_in_the_plane_GPa": -29.7}, "gap_eV": {"r²SCAN+rVV10": 2.94, "HSE06": 3.68}}}}, "lowest_free_path_found": {"search": "PET-MAD relaxed 10 paths, towards 1 reversed state. The one that was kept, by its r²SCAN+rVV10 top, began as the route by the layered hexagonal structure, taken by single columns. It has 19 high summits in PET-MAD, of which r²SCAN+rVV10 refined 1.", "barrier_meV_per_formula_unit": {"r²SCAN+rVV10": 103.0, "r²SCAN": 98.8, "PBEsol": 99.5, "LDA": 104.0, "HSE06": 98.9}, "r²SCAN+rVV10": {"barrier_eV_per_cell": 4.94, "barrier_over_the_lowest_uniform_one": 0.2, "columns_at_the_top": {"under a fifth of the way": 7, "on their way": 1, "over four fifths of the way": 16}}, "top": {"r²SCAN+rVV10": {"a_A": 3.172, "c_A": 5.181, "c_over_a": 1.633, "mean_u": 0.5437, "least_and_most_buckling_of_a_column_A": [-0.72, 0.71], "volume_per_cation_site_A3": 22.57, "by_element": {"Al": {"coordination": 3.9, "bond_A": 1.891, "bader_charge_e": 2.5}, "In": {"coordination": 3.9, "bond_A": 2.107, "bader_charge_e": 1.56}, "N": {"coordination": 3.7, "bond_A": 1.909, "bader_charge_e": -2.34}}, "mean_stress_in_the_plane_GPa": -1.7}, "gap_eV": {"r²SCAN+rVV10": 2.91, "HSE06": 3.67}}}, "changes": {"from": "AlN with In on 16.7% of the cation sites, stress-free", "the barrier to uniform reversal by the layered hexagonal structure, in meV per formula unit": {"r²SCAN+rVV10": 196.6, "r²SCAN": 188.0, "PBEsol": 194.7, "LDA": 206.5, "HSE06": 191.1, "methods_agree_on_the_sign": "yes"}, "the barrier on the lowest free path found, in meV per formula unit": {"r²SCAN+rVV10": 9.4, "r²SCAN": 8.9, "PBEsol": 8.8, "LDA": 9.0, "HSE06": 8.6, "methods_agree_on_the_sign": "yes"}, "the polarisation that reverses by the layered hexagonal structure, in μC/cm²": {"r²SCAN+rVV10": 0.0, "r²SCAN": 0.0, "PBEsol": 0.0, "LDA": 0.0, "methods_agree_on_the_sign": "too close to tell"}}, "r²SCAN+rVV10_structure_at_the_top_by_the_layered_hexagonal_structure": {"cell_A": [[9.516, 0.0, 0.0], [0.0, 10.988, 0.0], [0.0, 0.0, 9.314]], "fractional_positions": {"Al": "0.9993 0.0027 0.9672; 0.1626 0.2466 0.9678; 0.0008 0.1633 0.2203; 0.1639 0.4099 0.2050; 0.9958 0.0011 0.4745; 0.1594 0.2487 0.4719; 0.9970 0.1664 0.7212; 0.1583 0.4081 0.7336; 0.0015 0.5006 0.9565; 0.1620 0.7538 0.9693; 0.0027 0.6710 0.2110; 0.1635 0.9232 0.2039; 0.9974 0.5025 0.4861; 0.1580 0.7520 0.4701; 0.9969 0.6669 0.7301; 0.1608 0.9227 0.7358; 0.3307 0.0021 0.9693; 0.4996 0.2490 0.9763; 0.3294 0.1699 0.2088; 0.5011 0.4056 0.2127; 0.5040 0.2456 0.4614; 0.3288 0.1640 0.7298; 0.3315 0.4947 0.9676; 0.4982 0.7495 0.9643; 0.4982 0.9275 0.2248; 0.5057 0.7542 0.4776; 0.5020 0.9229 0.7169; 0.8354 0.2529 0.9657; 0.6684 0.1636 0.2297; 0.6728 0.0005 0.4741; 0.8353 0.2499 0.4771; 0.6715 0.1634 0.7117; 0.8371 0.4164 0.7223; 0.6677 0.5001 0.9657; 0.8351 0.7475 0.9610; 0.8384 0.9200 0.2303; 0.6732 0.5016 0.4719; 0.8378 0.7497 0.4822; 0.6720 0.6706 0.7205; 0.8372 0.9161 0.7130", "In": "0.3270 0.0034 0.4702; 0.5078 0.4068 0.7204; 0.3283 0.6620 0.2186; 0.3300 0.4929 0.4701; 0.3296 0.6715 0.7206; 0.6695 0.0000 0.9700; 0.8439 0.4156 0.2206; 0.6704 0.6726 0.2200", "N": "0.0000 0.0029 0.2188; 0.1612 0.2469 0.2089; 0.9991 0.1644 0.4769; 0.1448 0.4073 0.4726; 0.9972 0.0035 0.7226; 0.1639 0.2445 0.7306; 0.9956 0.1668 0.9644; 0.1628 0.4125 0.9661; 0.0213 0.5121 0.2162; 0.1533 0.7624 0.2013; 0.0010 0.6644 0.4791; 0.1477 0.9106 0.4691; 0.0013 0.5006 0.7263; 0.1475 0.7622 0.7380; 0.9976 0.6644 0.9618; 0.1648 0.9224 0.9705; 0.3307 0.0047 0.2106; 0.5011 0.2413 0.2187; 0.3301 0.1870 0.4644; 0.5204 0.4086 0.4594; 0.3294 0.9994 0.7288; 0.5001 0.2249 0.7186; 0.3324 0.1684 0.9741; 0.5003 0.4141 0.9732; 0.3333 0.4775 0.2076; 0.4962 0.7694 0.2273; 0.3309 0.6823 0.4710; 0.5131 0.9169 0.4795; 0.3190 0.4883 0.7305; 0.5156 0.7595 0.7145; 0.3318 0.6640 0.9689; 0.4848 0.9111 0.9618; 0.6694 0.9989 0.2305; 0.8355 0.2344 0.2303; 0.6698 0.1656 0.4695; 0.8348 0.4174 0.4825; 0.6730 0.9997 0.7133; 0.8329 0.2511 0.7121; 0.6692 0.1828 0.9717; 0.8370 0.4169 0.9602; 0.6553 0.4929 0.2047; 0.8516 0.7597 0.2300; 0.6694 0.6654 0.4797; 0.8348 0.9159 0.4748; 0.6826 0.5087 0.7325; 0.8356 0.7518 0.7130; 0.6667 0.6694 0.9604; 0.8500 0.9070 0.9683"}}, "run_times": ["one route's r²SCAN+rVV10 relaxations and elastic bands in our DFT code, with starts and steps from PET-MAD (96 atoms): 1,563 s on 8 vCPUs (Intel Xeon).", "a search for paths with PET-MAD, and its r²SCAN+rVV10 saddles in our DFT code, 2 runs (96 atoms): 2,268 to 4,852 s each on 16 vCPUs (AMD EPYC, Intel Xeon).", "r²SCAN+rVV10 single points in our DFT code, with a search for lower electronic states and Bader charges (96 atoms): 286 s on 8 vCPUs (Intel Xeon).", "the phases, bands and saddle relaxed again in r²SCAN, in our DFT code, with steps from PET-MAD (96 atoms): 362 s on 8 vCPUs (Intel Xeon).", "r²SCAN single points in our DFT code, with a search for lower electronic states (96 atoms): 53 s on 8 vCPUs (Intel Xeon).", "the phases, bands and saddle relaxed again in PBEsol, in our DFT code, with steps from PET-MAD (96 atoms): 306 s on 8 vCPUs (Intel Xeon).", "PBEsol single points in our DFT code, with a search for lower electronic states (96 atoms): 50 s on 8 vCPUs (Intel Xeon).", "the phases, bands and saddle relaxed again in LDA, in our DFT code, with steps from PET-MAD (96 atoms): 799 s on 8 vCPUs (Intel Xeon).", "LDA single points in our DFT code, with a search for lower electronic states (96 atoms): 40 s on 8 vCPUs (Intel Xeon).", "HSE06 single points in our DFT code, with a search for lower electronic states (96 atoms): 387 s on 16 vCPUs (AMD EPYC).", "r²SCAN+rVV10 single points in our DFT code, with a search for lower electronic states and Berry phases (96 atoms): 122 s on 8 vCPUs (Intel Xeon).", "r²SCAN single points in our DFT code, with a search for lower electronic states and Berry phases (96 atoms): 451 s on 8 vCPUs (Intel Xeon).", "PBEsol single points in our DFT code, with a search for lower electronic states and Berry phases (96 atoms): 320 s on 8 vCPUs (Intel Xeon).", "LDA single points in our DFT code, with a search for lower electronic states and Berry phases (96 atoms): 75 s on 8 vCPUs (AMD EPYC)."]}